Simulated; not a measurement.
{"formula": "MgPdO3", "space_group": "R3c", "property": "orbital make-up of the electronic states", "method": {"name": "r²SCAN, with Löwdin's projections of the states", "program": "our DFT code", "known_error": "In our tests on 61 crystals, our DFT code and VASP agreed within 0.05 eV on a centre and 1 point on a share nine times in ten, but another choice of orbitals often changes a share by 10 to 60% of itself, and typically moves a centre by 0.1 eV, or by 0.3 for an early metal's d and 0.7 for a metal's p."}, "notes": ["Our DFT code projects the states on free atoms' orbitals, made orthogonal by Löwdin's method, and our own script averages over energy, so counts and shares are approximate.", "A shell's centre is the mean energy of the middle 80% of its filled states, over all its element's atoms, and its marks are the means around their 10% and 90% points. Its count includes its share of the bonds, so a formally empty shell has one too.", "What a shell has below the lowest energy that is counted, as in the 2s bands of N, O and F, is left out, so its count can be short.", "Energies are from the valence-band top, and states are counted down to −12 eV. A shell may have gaps between its marks, so its centre is a mean and needn't be a level. Weight in a distant band can pull a mark far out, and the centre too.", "The shares of the highest filled and the lowest empty state are means over any states that are degenerate with them. Those within 0.3 eV can differ, since a flatter band nearby can outweigh that state.", "The rest of the states lies in shells that aren't named, such as most elements' outer s, or in no orbital, as between the atoms. Most metals' empty p shells aren't projected on, so their neighbours' counts and shares take in part of that weight."], "caution": "The crystal's structure or ground state is in some doubt; see the notes after the results.", "structure": {"cell": {"a": 5.121, "c": 13.665}, "sites": [["Mg", "6a", 0, 0, 0], ["Pd", "6a", 0, 0, 0.2026], ["O", "18b", 0.0372, 0.3626, 0.2724]], "relaxed_in": "r²SCAN", "starting_structure": "a calculated one from the Open Quantum Materials Database"}, "values": {"filled_shells": {"Pd 4d": {"electrons_per_atom": 7.9, "centre_eV": -3.64, "lower_mark_eV": -6.2, "upper_mark_eV": -0.6}, "O 2p": {"electrons_per_atom": 5.0, "centre_eV": -2.81, "lower_mark_eV": -5.8, "upper_mark_eV": -0.6}}, "shares_within_0.3_eV_of_the_valence_band_top_percent": {"O 2p": 68, "Pd 4d": 29, "the rest": 2}, "shares_within_0.3_eV_of_the_conduction_band_bottom_percent": {"O 2p": 46, "Pd 4d": 45, "the rest": 9}, "shares_of_the_highest_filled_state_percent": {"O 2p": 71, "Pd 4d": 27, "the rest": 2}, "shares_of_the_lowest_empty_state_percent": {"Pd 4d": 48, "O 2p": 43, "the rest": 9}}, "ground_state": {"method": "r²SCAN", "program": "our DFT code", "energy_above_hull_meV_per_atom": 33, "magnetic_order": "none"}, "notes_on_the_results": {"notes": ["The remaining notes are on the crystal's structure and ground state.", "In our tests on compounds of Rh, Ir, Pd, Pt or Au with oxygen or a halogen, so narrow a gap in r²SCAN was typically 45 to 65% narrower than HSE06's, which may itself be too wide."]}, "run_times": {"this_property": ["Our DFT code, r²SCAN single point with density of states (10 atoms, 6×6×6 k-mesh, 13×13×13 k-mesh for the density of states): 17 s on 16 vCPUs (AMD EPYC)."]}}